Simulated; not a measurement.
{"formula": "Ba3Pd2Cu", "space_group": "Pnma", "property": "plasma frequency and Fermi velocity", "method": {"name": "r²SCAN", "program": "The DFT code and BoltzTraP2 26.3.1", "known_error": "In our tests on 28 metals, its plasma frequencies missed the measured ones by 13% in the median and were mostly too high, most of all in the magnets Fe and FeSn, at 1.7 and 2.6 times the measured."}, "notes": ["BoltzTraP2 interpolated the bands from 890 irreducible k-points. The sums over the Fermi surface are at 300 K, without spin–orbit coupling. The plasma frequency is Drude's, unscreened. All electrons are taken to have one mean free path λ, which isn't calculated. Correlations that make electrons heavier are left out."], "structure": {"cell": {"a": 12.694, "b": 4.574, "c": 12.982}, "sites": [["Ba", "4c", 0.0608, 0.25, 0.1242], ["Ba", "4c", 0.2049, 0.25, 0.8046], ["Ba", "4c", 0.3817, 0.25, 0.0535], ["Pd", "4c", 0.3003, 0.25, 0.4764], ["Pd", "4c", 0.4619, 0.25, 0.8187], ["Cu", "4c", 0.1252, 0.25, 0.3665]], "relaxed_in": "r²SCAN", "starting_structure": "a calculated one from the Alexandria database"}, "values": {"plasma_frequency_eV": 1.78, "rms_fermi_velocity_1e5_m_per_s": 2.4, "resistivity_times_mean_free_path_1e-16_ohm_m2": 39.9, "lowest_plasma_frequency_eV": 1.69, "highest_plasma_frequency_eV": 1.83, "resistivity_times_mean_free_path_along_best_axis_1e-16_ohm_m2": 37.5, "resistivity_times_mean_free_path_along_worst_axis_1e-16_ohm_m2": 43.1}, "ground_state": {"method": "r²SCAN", "program": "dft", "energy_above_hull_meV_per_atom": 26, "magnetic_order": "none"}, "notes_on_the_results": {"notes": ["The plasma frequency is 1.83 eV along a, 1.83 along c and 1.69 along b, with a root mean square of 1.78. On their own k-mesh, these sums have 0.66 states per eV and atom at the Fermi level.", "The resistivity times λ is 37.5 × 10⁻¹⁶ Ω m² along a, 39.6 along c and 43.1 along b, with a harmonic mean of 39.9."]}, "run_times": {"this_property": ["r²SCAN single point with band energies, 10 runs (24 atoms, 81 k-points): from 55 s (bands at 28 k-points) to 4.1 min (bands at 320 k-points) on 16 vCPUs (Intel Xeon), summing to 27 min.", "BoltzTraP2, band interpolation and Boltzmann transport, 5 runs (24 atoms): from 2 s (10 bands, 28 irreducible k-points) to 6 s (11 bands, 890 irreducible k-points) on 4 vCPUs (Intel Xeon), summing to 15 s.", "Together these used 7.3 vCPU-hours."]}}